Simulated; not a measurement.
{"material": "amorphous Si₅₁La₃₀Zr₁₉ oxynitride with 35% N", "nominal_atomic_percent": {"La": 11.65, "N": 21.4, "O": 39.75, "Si": 19.81, "Zr": 7.38}, "how_its_cells_were_made": "The learned potential PET-MAD-S 1.6 cooled 6 melts of about 102 atoms (starting temperature 3800 to 4300 K) at 83 to 95 K/ps, with its pressure corrected to DFT's, to 45% of their starting temperature, and then to 300 K in a few ps. VASP, in r²SCAN+rVV10 without spin, then relaxed each glass's atoms and volume at 0 K. Springs kept the hot anions from pairing. So fast a quench leaves more disorder than a real glass has, and the composition may really crystallise or unmix.", "cells": 6, "density": {"method": "The volume that VASP's r²SCAN+rVV10 gave after the learned potential's quench.", "known_error": "It was 4% from the measured density (root mean square) in 45 oxide glasses and dense films.", "g_per_cm3": 4.6}, "thermal_conductivity": {"method": "Calculated by the harmonic theory of Allen and Feldman, in r²SCAN+rVV10 without spin, by our plane-wave PAW DFT code. That relaxed each cell's atoms again at its volume, to 0.003 eV/Å, and found its force constants by perturbation theory, at 500 eV and Γ. They were interpolated to 4×4×4 wavevectors, with the long-ranged forces of the Born charges. A mode's diffusivity sums its couplings to the others by the heat flux, and we gave that sum's delta function a Gaussian's standard deviation of 1.2 to 1.4 meV, which is four spacings of the lower half of the modes. The modes have Bose–Einstein statistics, and the structure is frozen at every temperature. Anharmonicity, the long free paths of sound waves, any electrons' heat and a film's interfaces are left out.", "known_error": "It usually reads low, and it failed its check on films. For about 55 bulk oxide glasses at room temperature, it gave a median 0.8 of the measured value, and 0.65 to 1.1 for eight in ten. About a quarter of those were measured as diffusivities, which we multiplied by our own heat capacities. For 19 oxide and nitride films the median was 0.8 too, but that range was 0.5 to 1.6, and it predicted the changes between one laboratory's films no better than assuming none. In–Zn and In–Ga–Zn oxides read 0.45 to 0.75, and no oxide of Hf or Zr could be checked. Other temperatures are nearly unchecked, and the cold values can be much lower still, as Si₃N₄'s was at 100 K.", "numerical_tests": "In tests on three to fourteen oxide cells each, other k-points, a higher cutoff or HSE06 moved the value at 300 K by under 2%. Twice the atoms moved Al₂O₃'s by 2%, and SiO₂'s by −1 ± 8%. VASP's force constants, with our own sum, agreed within 3% in two cells.", "at_300_k_w_per_m_k": 0.726, "its_standard_error_over_the_cells": 0.009, "by_cell_at_300_k_w_per_m_k": {"1": 0.73, "2": 0.698, "3": 0.751, "4": 0.737, "5": 0.7, "6": 0.741}, "thermal_diffusivity_at_300_k_mm2_per_s": 0.352, "by_temperature_w_per_m_k": {"100 K": 0.368, "150 K": 0.505, "200 K": 0.603, "250 K": 0.674, "300 K": 0.726, "400 K": 0.794, "500 K": 0.835, "600 K": 0.86}}, "minimum_thermal_conductivity": {"method": "Cahill and Pohl's formula, for comparison, with the speeds of sound from Voigt's averages of VASP's r²SCAN+rVV10 elastic constants. For those a learned potential proposed how the ions follow a strain.", "known_error": "For about 75 oxides and nitrides, the value at 300 K was a median 1.0 times the measured one, and 0.7 to 1.6 for eight in ten. Such cells' Young's moduli average about a fifth under the measured ones, so the speeds are probably a tenth low.", "longitudinal_and_transverse_speeds_km_per_s": [5.66, 2.91], "at_300_k_w_per_m_k": 0.98, "at_high_temperature_w_per_m_k": 1.1}, "thermodynamics": {"method": "Our harmonic sums over the same r²SCAN+rVV10 modes of our DFT code, at constant volume.", "known_error": "They weren't checked against measurements. They leave out anharmonicity, expansion, the glass transition and the configurational entropy.", "heat_capacity_j_per_g_k": {"100 K": 0.18, "150 K": 0.271, "200 K": 0.344, "250 K": 0.402, "300 K": 0.449, "400 K": 0.514, "500 K": 0.556, "600 K": 0.582}, "vibrational_entropy_at_300_k_j_per_k_and_mole_of_atoms": 17.5, "zero_point_energy_mev_per_atom": 83.9}, "vibrations": {"method": "Our sums over the same harmonic r²SCAN+rVV10 modes and Allen–Feldman diffusivities of our DFT code, with the cells pooled. A participation ratio is 1 where all atoms share a mode's energy equally.", "known_error": "They weren't checked against measurements. In four cells of various glasses, VASP's wavenumbers agreed within about 5 cm⁻¹ (root mean square). So small a cell describes the lowest band poorly, and overstates a localised mode's participation ratio.", "columns": ["per cent of the modes", "their mean diffusivity in mm²/s", "per cent of the conductivity at 300 K", "their mean participation ratio at Γ", "per cent of the infrared intensity at Γ, by the Born charges of every cell"], "by_wavenumber_per_cm": {"0 to 100": [8.4, 0.602, 20.9, 0.16, 1.2], "100 to 200": [15.9, 0.415, 26.4, 0.31, 5.5], "200 to 300": [14.2, 0.349, 18.3, 0.41, 7.5], "300 to 400": [12.7, 0.306, 12.9, 0.38, 9.6], "400 to 500": [11.8, 0.296, 10.0, 0.37, 11.5], "500 to 600": [8.9, 0.275, 5.9, 0.33, 10.8], "600 to 700": [5.6, 0.169, 1.9, 0.2, 5.4], "700 to 800": [4.9, 0.117, 0.9, 0.15, 8.9], "800 to 900": [6.9, 0.149, 1.2, 0.14, 16.5], "900 to 1000": [6.0, 0.171, 1.0, 0.13, 12.9], "1000 to 1100": [3.8, 0.17, 0.5, 0.09, 7.7], "1100 to 1200": [1.0, 0.085, 0.0, 0.03, 2.3], "1200 to 1300": [0.1, 0.033, 0.0, 0.02, 0.1]}}, "dielectric_response": {"method": "Perturbation theory in r²SCAN+rVV10 by our DFT code, on a shifted 2×2×2 mesh, with the ions' part from the harmonic modes at Γ. One soft mode can dominate that part in a cell, so these are medians over every cell.", "known_error": "These weren't themselves checked against measurements. In 356 oxide cells both constants were a median 2% above those of a method in VASP, whose static constant erred by about 25% against measured oxides. That one was 1.6 to 1.8 times too high for five of nine films with much La or Zr, and only 0.4 to 0.6 of the four highest measured constants, those of Nb₂O₅, SrTa₂O₆, LaLuO₃ and a bismuth borate.", "electronic_dielectric_constant": 4.1, "static_dielectric_constant": 16.7, "mean_born_charges_e": {"La": 4.12, "N": -2.66, "O": -2.27, "Si": 3.27, "Zr": 4.65}}, "run_times": ["r²SCAN+rVV10 relaxation, perturbation theory with a field and Allen–Feldman sums in our DFT code, 6 runs (98 to 103 atoms): 457 to 1,025 s each on 16 vCPUs (AMD EPYC)."]}